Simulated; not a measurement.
{"formula": "La2NiRh", "space_group": "Amm2", "property": "orbital make-up of the electronic states", "method": {"name": "r²SCAN, with Löwdin's projections of the states", "program": "our DFT code", "known_error": "In our tests on 61 crystals, our DFT code and VASP agreed within 0.05 eV on a centre and 1 point on a share nine times in ten, but another choice of orbitals often changes a share by 10 to 60% of itself, and typically moves a centre by 0.1 eV, or by 0.3 for an early metal's d and 0.7 for a metal's p."}, "notes": ["Our DFT code projects the states on free atoms' orbitals, made orthogonal by Löwdin's method, and our own script averages over energy, so counts and shares are approximate.", "A shell's centre is the mean energy of the middle 80% of its filled states, over all its element's atoms, and its marks are the means around their 10% and 90% points. Its count includes its share of the bonds, so a formally empty shell has one too.", "Energies are from the Fermi level, and states are counted down to −12 eV, or −17 for La 5d. A shell may have gaps between its marks, so its centre is a mean and needn't be a level. Weight in a distant band can pull a mark far out, and the centre too.", "Densities of states are of both spins, and are converged to about 5%, except beside narrow peaks and in dips. Those at the Fermi level are averaged over about 0.1 eV, so beside a steep edge they take in its tail.", "The rest of the states lies in shells that aren't named, such as most elements' outer s, or in no orbital, as between the atoms. Most metals' empty p shells aren't projected on, so their neighbours' counts and shares take in part of that weight.", "The d shell of La is wide enough to take in part of the neighbours' states, so its weight in the filled states and at the Fermi level can be too high.", "The f shell of La is empty in the free atom, so its count is mixed in from other states, and its weight in the filled states and at the Fermi level depends much on the projection."], "values": {"filled_shells": {"La 5d": {"electrons_per_atom": 2.2, "centre_eV": -2.16, "lower_mark_eV": -3.6, "upper_mark_eV": -0.5}, "La 4f": {"electrons_per_atom": 0.2, "centre_eV": -1.77, "lower_mark_eV": -3.0, "upper_mark_eV": -0.5}, "Ni 3d": {"electrons_per_atom": 8.9, "centre_eV": -1.72, "lower_mark_eV": -2.7, "upper_mark_eV": -1.1}, "Rh 4d": {"electrons_per_atom": 8.4, "centre_eV": -2.43, "lower_mark_eV": -3.3, "upper_mark_eV": -1.3}}, "states_at_the_fermi_level_per_eV_per_atom": 0.58, "mean_states_per_eV_per_atom_in_ranges_from_the_fermi_level": {"−1.5 to 0 eV": 1.14, "−0.3 to 0 eV": 0.51, "0 to 0.3 eV": 0.77, "0 to 1.5 eV": 0.98}, "shares_at_the_fermi_level_percent": {"La 5d": 57, "Ni 3d": 9, "Rh 4d": 8, "La 4f": 6, "the rest": 20}, "states_at_the_fermi_level_per_eV_per_atom_of_its_element": {"La 5d": 0.66, "La 4f": 0.064, "Ni 3d": 0.21, "Rh 4d": 0.19}}, "structure": {"cell": {"a": 4.184, "b": 3.945, "c": 11.254}, "sites": [["La", "2a", 0, 0, 0], ["La", "2b", 0.5, 0, 0.2707], ["Ni", "2a", 0, 0, 0.7158], ["Rh", "2b", 0.5, 0, 0.5518]], "relaxed_in": "r²SCAN", "starting_structure": "a calculated one from the Open Quantum Materials Database"}, "ground_state": {"method": "r²SCAN", "program": "our DFT code", "energy_above_hull_meV_per_atom": 12, "magnetic_order": "none"}, "notes_on_the_results": {"notes": ["Within 1.5 eV of the Fermi level the density of states, per eV and atom and averaged over about 0.1 eV, is highest (3.34) at the lower end of that range. Within 1.5 eV of the Fermi level it is lowest (0.30) at −0.55 eV."]}, "run_times": {"this_property": ["Our DFT code, r²SCAN single point with density of states (4 atoms, 900 k-points, 5,184-point k-mesh for the density of states): 36 s on 16 vCPUs (AMD EPYC)."]}}